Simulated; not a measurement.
{"formula": "PdAu6", "space_group": "R-3m", "property": "electric field gradients and quadrupole couplings", "method": {"name": "r²SCAN", "program": "our DFT code", "known_error": "These runs use's own PAW data, which differ from the ground state's."}, "notes": ["The gradients are for atoms at rest. Vzz is the tensor's principal value of largest size. A coupling is the size of eQVzz/h, for the isotope's tabulated quadrupole moment Q (Stone, IAEA, INDC(NDS)-0833, 2021). A site's number counts its element's sites in the structure's order.", "Spin–orbit coupling is left out, which can move the gradients at and beside Au. In our tests it moved some heavy elements' by next to nothing, and Bi's in Bi₂Se₃ by over half."], "caution": "Some of these results are doubtful; see the notes after them.", "structure": {"cell": {"a": 4.597, "c": 19.765}, "sites": [["Pd", "3a", 0, 0, 0], ["Au", "6c", 0, 0, 0.1417], ["Au", "6c", 0, 0, 0.2857], ["Au", "6c", 0, 0, 0.4269]], "relaxed_in": "r²SCAN", "starting_structure": "a calculated one from the Alexandria database"}, "values": {"sites": {"Pd": {"Vzz_1e21_V_per_m2": -0.5, "asymmetry": 0.0, "isotope": "105Pd", "quadrupole_coupling_size_MHz": 7.92, "highest_NQR_line_MHz": 2.38}, "Au1": {"Vzz_1e21_V_per_m2": -0.52, "asymmetry": 0.0, "Vzz_axis": "along c (along its bonds to Au and Pd)", "isotope": "197Au", "quadrupole_coupling_size_MHz": 6.84, "highest_NQR_line_MHz": 3.42}, "Au2": {"Vzz_1e21_V_per_m2": 1.23, "asymmetry": 0.0, "Vzz_axis": "along c (towards a neighbouring Au)", "isotope": "197Au", "quadrupole_coupling_size_MHz": 16.3, "highest_NQR_line_MHz": 8.13}, "Au3": {"Vzz_1e21_V_per_m2": 1.45, "asymmetry": 0.0, "Vzz_axis": "along c (towards a neighbouring Au)", "isotope": "197Au", "quadrupole_coupling_size_MHz": 19.2, "highest_NQR_line_MHz": 9.6}}}, "ground_state": {"method": "r²SCAN", "program": "our DFT code", "energy_above_hull_meV_per_atom": 25, "magnetic_order": "none"}, "notes_on_the_results": {"notes": ["At Au1, a coarser mesh of k-points changes the gradient by 8%.", "By Löwdin's projections in our DFT code, Au1's d orbitals hold 9.77 electrons, and dxy + dx²−y² − (dxz + dyz)/2 − dz² is 0.00, with z along the axis of Vzz; Au2's d orbitals hold 9.76 electrons, and dxy + dx²−y² − (dxz + dyz)/2 − dz² is 0.00, with z along the axis of Vzz; Au3's d orbitals hold 9.76 electrons, and dxy + dx²−y² − (dxz + dyz)/2 − dz² is 0.00, with z along the axis of Vzz. These counts move charge from anions to cations, so they compare only between sites with like neighbours, and to about 0.03 electron. A positive imbalance makes Vzz more positive, but uneven p orbitals, which aren't counted, often outweigh it.", "The gradient at Pd is what is left of large parts that cancel. In our repeats of gradients over 0.3 × 10²¹ V/m² that passed our other checks, our DFT code's and VASP's sizes differed by over a quarter at 3 of 36 sites of Pd.", "The gradient at Au1, Au2 and Au3 is less sure than the known error says. Those of linear gold(I) were 11 to 38% too small, and those of square-planar gold(III) up to 1.9 mm/s off, most of all where the measured one is near zero.", "At Pd, a coarser mesh of k-points may change the gradient by up to a quarter, or by 0.04 × 10²¹ V/m² where it is small."]}, "run_times": {"this_property": ["Our DFT code, r²SCAN single point with electric field gradients (7 atoms, 4,000 k-points): 57 s on 4 vCPUs (Intel Xeon).", "Our DFT code, r²SCAN single point with electric field gradients on a coarser k-mesh as a check (7 atoms, 1,568 k-points): 57 s on 4 vCPUs (Intel Xeon).", "Our DFT code, r²SCAN single point (7 atoms, 864 k-points): 20 s on 4 vCPUs (AMD EPYC).", "Together these used 8.9 vCPU-minutes."]}}